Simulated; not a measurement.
{"material": "amorphous Ge₃₈Se₃₄S₂₈", "nominal_atomic_percent": {"Ge": 38.0, "S": 28.0, "Se": 34.0}, "how_its_cells_were_made": "A learned potential (a NEP) cooled 6 melts of about 100 atoms (starting temperature 1200 K) at 0.7 K/ps, under 0.3 GPa, and another, PET-MAD, annealed them. VASP, in r²SCAN+rVV10 without spin, then relaxed each glass's atoms and volume at 0 K. The melts were cooled under a load, which was chosen to bring six trial glasses near their measured densities. So fast a quench leaves more disorder than a real glass has, and the composition may really crystallise or unmix.", "cell": "Number 3 of 6. One cell's values scatter about the glass's.", "atoms_in_the_cell": {"Ge": 38, "S": 28, "Se": 34}, "structure": {"method": "A learned potential's quench, last relaxed in r²SCAN+rVV10 by our DFT code.", "cubic_cell_side_angstrom": 14.028, "positions_angstrom": {"Ge": [[12.35, 1.69, 10.69], [0.52, 5.92, 14.02], [8.58, 8.89, 8.17], [10.9, 8.1, 5.85], [12.75, 11.48, 8.38], [3.71, 10.92, 7.48], [9.15, 9.82, 2.99], [8.57, 2.84, 10.63], [7.53, 7.43, 1.17], [2.97, 0.53, 3.0], [11.37, 10.74, 12.43], [1.11, 13.17, 6.07], [2.36, 7.42, 11.29], [12.25, 4.53, 4.43], [6.89, 2.65, 3.64], [7.08, 2.44, 13.96], [12.0, 0.78, 5.4], [10.46, 2.12, 2.59], [9.16, 3.98, 13.79], [2.75, 2.28, 4.84], [9.9, 0.15, 7.96], [13.42, 6.16, 7.61], [7.74, 11.56, 6.04], [10.17, 10.75, 8.91], [11.02, 10.03, 1.31], [6.16, 10.74, 1.32], [5.46, 0.28, 11.25], [4.48, 1.51, 6.66], [13.07, 7.61, 2.9], [3.07, 12.84, 13.75], [0.39, 12.62, 12.48], [5.22, 2.83, 9.53], [5.29, 8.48, 9.77], [0.42, 4.52, 10.61], [2.14, 5.43, 3.26], [4.34, 11.86, 4.02], [2.61, 7.58, 7.82], [5.57, 5.24, 2.84]], "S": [[4.8, 10.66, 9.39], [4.32, 2.27, 11.48], [4.69, 6.95, 8.27], [7.29, 9.32, 14.02], [11.33, 8.78, 13.52], [9.87, 13.88, 5.8], [1.55, 5.76, 7.11], [10.09, 4.06, 11.7], [13.02, 6.07, 9.81], [5.08, 12.14, 6.11], [11.06, 3.22, 0.79], [12.75, 6.15, 1.28], [7.9, 8.01, 3.31], [1.01, 1.32, 6.06], [5.5, 6.52, 1.04], [5.09, 13.64, 2.97], [2.54, 5.27, 10.8], [7.61, 4.8, 3.56], [2.41, 13.13, 11.62], [9.62, 10.9, 11.13], [11.16, 6.87, 3.97], [9.53, 7.04, 7.22], [3.99, 3.48, 7.84], [4.43, 8.08, 11.8], [10.26, 3.24, 4.51], [12.16, 4.58, 6.76], [6.99, 9.48, 6.76], [1.08, 3.63, 3.97]], "Se": [[2.78, 9.26, 6.11], [13.0, 9.93, 2.62], [4.9, 3.01, 2.32], [9.4, 2.41, 8.44], [1.96, 12.3, 3.92], [11.11, 12.17, 0.29], [8.37, 12.39, 8.54], [1.16, 7.49, 3.86], [9.22, 6.4, 13.95], [12.98, 12.3, 5.75], [8.01, 0.98, 12.04], [0.48, 2.44, 9.58], [13.62, 4.15, 12.79], [11.92, 0.33, 2.92], [2.53, 0.92, 0.71], [10.22, 10.3, 5.14], [6.9, 4.41, 10.1], [6.86, 1.85, 5.78], [12.12, 13.88, 8.85], [0.89, 8.02, 13.04], [12.99, 8.45, 6.89], [4.52, 9.83, 2.82], [2.12, 12.56, 8.13], [7.81, 11.79, 2.72], [8.18, 1.32, 2.04], [13.39, 10.88, 11.16], [1.27, 11.46, 0.39], [2.53, 5.05, 0.95], [4.1, 5.94, 4.54], [6.03, 0.68, 8.85], [12.95, 0.38, 12.76], [7.56, 8.08, 10.18], [5.38, 12.19, 13.58], [1.52, 8.76, 9.52]]}}, "density": {"method": "The volume that VASP's r²SCAN+rVV10 gave after the learned potential's quench.", "known_error": "It was about 4% under the measured density in 32 chalcogenide glasses and films.", "g_per_cm3": 3.82}, "thermal_conductivity": {"method": "Calculated by the harmonic theory of Allen and Feldman, in r²SCAN+rVV10 without spin, by our plane-wave PAW DFT code. That relaxed the cell's atoms again at its volume, to 0.003 eV/Å, and found its force constants by perturbation theory, at 300 eV and Γ. They were interpolated to 4×4×4 wavevectors, with the long-ranged forces of the Born charges. A mode's diffusivity sums its couplings to the others by the heat flux, and we gave that sum's delta function a Gaussian's standard deviation of 0.49 meV, which is four spacings of the lower half of the modes. The modes have Bose–Einstein statistics, and the structure is frozen at every temperature. Anharmonicity, the long free paths of sound waves, any electrons' heat and a film's interfaces are left out.", "known_error": "It usually reads low, and it failed its check on changes. For about 35 chalcogenide glasses and films at room temperature, it gave a median of about 0.75 of the measured value, and 0.6 to 1.15 for eight in ten. Most bulk selenides read about 0.7, as did Ge₂Sb₂Te₅, the best-measured film, while one laboratory's films and two Te-rich glasses mostly read high. It followed the changes among bulk Ge–Ga–Se glasses, but among like tellurides it did worse than assuming none. Other temperatures are unchecked, and many such glasses soften or crystallise below 600 K.", "at_300_k_w_per_m_k": 0.199, "along_x_y_and_z_at_300_k_w_per_m_k": [0.211, 0.163, 0.222], "by_temperature_w_per_m_k": {"100 K": 0.168, "150 K": 0.184, "200 K": 0.192, "250 K": 0.196, "300 K": 0.199, "400 K": 0.202, "500 K": 0.203, "600 K": 0.204}}, "dielectric_response": {"method": "Perturbation theory in r²SCAN+rVV10 by our DFT code, on one shifted k-point, with the ions' part from the harmonic modes at Γ. One soft mode can dominate that part in a cell.", "known_error": "These weren't checked against measurements, and defect levels in a quenched cell's gap can inflate them. In 99 chalcogenide cells the electronic constant was a median 6% above that of a method in VASP, and the static one 9%.", "electronic_dielectric_constant": 6.76, "static_dielectric_constant": 10.9, "mean_born_charges_e": {"Ge": 2.46, "S": -1.61, "Se": -1.42}}, "run_times": ["r²SCAN+rVV10 relaxation, perturbation theory with a field and Allen–Feldman sums in our DFT code (100 atoms): 746 s on 16 vCPUs (AMD EPYC)."]}